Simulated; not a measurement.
{"material": "amorphous Si₁O₁.₂₂N₀.₅₂ on monolayer WS₂", "family": "amorphous insulators on monolayer channels", "design": {"channel": "WS2", "host": "Si", "guest": null, "share": 0.2, "nitrogen": 0.3}, "what": "one periodic stack of amorphous Si₁O₁.₂₂N₀.₅₂ and monolayer WS₂, with two interfaces", "formula": "W12H8N26O61S24Si48", "method": "A stack is periodic, with one perfect trigonal prismatic sheet of 12 formula units between the two faces of a film of the insulator. The film was melted and quenched alone by the learned potential PET-MAD, with every mass set to 25 u, and four hydrogens on each face, which extra anions balance (two H₂O in an oxide). Restraints kept it within 21 Å, the anions apart, and each hydrogen on an anion near its face. That potential, with D3's dispersion, laid the sheet on the film and set the stack's height. Then r²SCAN+rVV10 relaxed its atoms for up to about eight steps at Γ, and r²SCAN at one other k-point lined up the sheet and the film's middle by the potentials at their atoms. The insulator's edges are medians over 6 cells of the glass alone, which PET-MAD quenched and r²SCAN relaxed. They are from PBE0 with 1/ε∞ of exact exchange, in one snapshot of PET-MAD's zero-point and 300 K vibrations. The sheet is cut from the 2H crystal, as r²SCAN+rVV10 relaxes that. Its edges are the free sheet's in HSE06, each moved as spin–orbit coupling moves r²SCAN's. The code is our DFT code, but for the crystal, the spin–orbit shifts and the glass's ε∞, which are VASP's.", "check_against_measurements": {"summary": "This method failed its check, against 20 barriers for holes by photoemission on MoS₂ and WS₂ of one or more layers. A change of insulator was 1.31 eV off (root mean square), where 0.5 was allowed and predicting no change gives 1.28. The values were 1.0 eV off, and the worst, one each of TiO₂ and ZnO, 2.5 eV. Three changes of channel on silica were 0.95 eV off, against 0.57. Six conduction edges by internal photoemission were from 0.4 eV too low to 1.4 eV too high. These figures are from before hydrogen was tethered to the anions in the melt. The channel's gap, which the barrier for electrons subtracts, is unchecked, as are the density, the permittivity and the bonds.", "properties": {}}, "caveats": ["The barriers rest on the dipoles of the film's faces, which the potential and the assumed amount of hydrogen set, and the standard errors leave that out. The potential feels no long-range field, and nothing keeps a film unpolarised. So a stack's barriers are for the film's middle, between faces whose own can differ by 2 eV. An insulator that is grown on a sheet may meet it quite differently, and its screening of the sheet's gap isn't included.", "A stack has a gap if r²SCAN gives it over 0.3 eV at its one k-point. The others are averaged in, and the mean is unsound if they are the majority.", "By our own rule, a cell is partly crystallised if its cations' strongest Bragg peak is over half a perfect crystal's. Glassy ones have 0.15 to 0.4 of it, and some lie between.", "The hybrid's gaps of these glasses can miss those of real films by about 2 eV either way. Silica's is 9.9 eV against a measured 8.9 (Afanas'ev and Stesmans, 2000).", "The quick quench leaves defects in some films, such as molecules of water, or silicon with under four anions."], "against_photoemission": "This very pair wasn't compared. In the check's SiO₂ on monolayer WS₂, the barrier for holes is 0.97 eV above one group's measured value. In the check's SiO₂ on multilayer WS₂, the insulator's conduction edge over the channel's valence edge is 0.59 eV above one group's measured value, and the barrier for holes is 0.85 eV above one group's measured value. Nitrogen moves the valence edge, and this design may miss by another amount.", "this_stack": {"electron_barrier_ev": 3.52, "hole_barrier_ev": 0.965, "r2scan_gap_at_one_k_point_ev": 0.285}, "mean_of_all_stacks": {"electron_barrier_ev": 2.387, "hole_barrier_ev": 2.098, "percent_with_a_gap": 56.25}, "partly_crystallised": false, "strongest_bragg_peak_of_the_cations": 0.187, "closest_pair_across_without_hydrogen": {"atoms": "S–N", "angstrom": 1.84}, "hydrogens_on_no_anion": 0, "oxygens_with_two_or_more_hydrogens": 0, "silicons_with_under_four_anions": 4, "quench_ps": 13.8, "structure_from_learned_potential": {"lattice_angstrom": [[10.97, 0.0, 0.0], [-5.485, 9.5, 0.0], [0.0, 0.0, 28.32]], "sites_fractional": [["W", 0.1601, 0.6572, 0.055], ["S", 0.8275, 0.3247, 0.9998], ["S", 0.8271, 0.3235, 0.1103], ["W", 0.3282, 0.9907, 0.0556], ["S", 0.9932, 0.6585, 0.0004], ["S", 0.9941, 0.6571, 0.1108], ["W", 0.1611, 0.1575, 0.0555], ["S", 0.8282, 0.8247, 0.001], ["S", 0.827, 0.8251, 0.1112], ["W", 0.3266, 0.4902, 0.0548], ["S", 0.9949, 0.1567, 0.0003], ["S", 0.9947, 0.1585, 0.1106], ["W", 0.4942, 0.8247, 0.0551], ["S", 0.1605, 0.4906, 0.9996], ["S", 0.1601, 0.4907, 0.1097], ["W", 0.4944, 0.3241, 0.0553], ["S", 0.1604, 0.9892, 0.0016], ["S", 0.1614, 0.9917, 0.1111], ["W", 0.6612, 0.6582, 0.0558], ["S", 0.327, 0.3231, 0.9999], ["S", 0.3277, 0.3251, 0.1103], ["W", 0.8276, 0.9911, 0.0556], ["S", 0.4947, 0.6574, 0.9999], ["S", 0.4926, 0.6576, 0.1093], ["W", 0.6609, 0.1575, 0.0547], ["S", 0.3271, 0.8243, 0.9999], ["S", 0.3268, 0.8233, 0.1103], ["W", 0.8272, 0.4906, 0.0555], ["S", 0.4933, 0.1572, 0.9998], ["S", 0.4953, 0.1578, 0.1102], ["W", 0.9935, 0.8237, 0.0562], ["S", 0.6612, 0.4918, 0.0004], ["S", 0.6606, 0.4908, 0.1107], ["W", 0.9935, 0.3238, 0.0549], ["S", 0.6616, 0.9907, 0.9998], ["S", 0.6607, 0.9919, 0.11], ["O", 0.2337, 0.3673, 0.6062], ["Si", 0.5917, 0.6805, 0.5529], ["Si", 0.8816, 0.8216, 0.839], ["Si", 0.0703, 0.3797, 0.4905], ["Si", 0.3088, 0.3863, 0.5551], ["O", 0.169, 0.9525, 0.3201], ["Si", 0.052, 0.9953, 0.3394], ["O", 0.7544, 0.9465, 0.3656], ["O", 0.5958, 0.207, 0.6481], ["O", 0.8333, 0.6842, 0.25], ["N", 0.8992, 0.3157, 0.5898], ["Si", 0.2504, 0.0852, 0.8846], ["O", 0.5546, 0.5933, 0.7416], ["O", 0.6202, 0.3429, 0.3949], ["N", 0.9357, 0.2161, 0.5026], ["O", 0.0623, 0.5677, 0.6125], ["O", 0.8998, 0.5066, 0.2915], ["O", 0.4914, 0.9672, 0.8123], ["O", 0.0138, 0.8106, 0.8171], ["O", 0.0756, 0.3784, 0.6708], ["Si", 0.6298, 0.0942, 0.6749], ["Si", 0.2769, 0.3052, 0.3118], ["Si", 0.0854, 0.8487, 0.6431], ["Si", 0.3297, 0.9325, 0.8177], ["O", 0.5959, 0.2968, 0.5503], ["Si", 0.4317, 0.2231, 0.8033], ["Si", 0.7832, 0.1135, 0.4702], ["O", 0.7969, 0.9795, 0.453], ["N", 0.5806, 0.7964, 0.5907], ["O", 0.2033, 0.8064, 0.5096], ["Si", 0.8145, 0.894, 0.4089], ["O", 0.5898, 0.0894, 0.7296], ["Si", 0.5544, 0.1479, 0.523], ["Si", 0.0459, 0.2894, 0.3294], ["N", 0.7646, 0.7426, 0.5719], ["N", 0.9751, 0.9038, 0.3915], ["O", 0.4085, 0.0336, 0.5458], ["N", 0.8649, 0.5542, 0.5535], ["O", 0.9281, 0.6258, 0.3729], ["N", 0.2889, 0.9562, 0.8749], ["N", 0.4847, 0.5076, 0.5634], ["Si", 0.2055, 0.6849, 0.6357], ["N", 0.3217, 0.6317, 0.6536], ["O", 0.8918, 0.1752, 0.3085], ["Si", 0.8042, 0.0039, 0.3126], ["O", 0.2901, 0.5055, 0.2096], ["O", 0.6777, 0.8634, 0.7656], ["N", 0.7778, 0.1314, 0.7965], ["N", 0.174, 0.6342, 0.4284], ["N", 0.9528, 0.677, 0.4646], ["Si", 0.6947, 0.7238, 0.7621], ["Si", 0.9106, 0.7265, 0.4113], ["O", 0.9293, 0.7191, 0.634], ["O", 0.5197, 0.2475, 0.313], ["O", 0.879, 0.8099, 0.8955], ["Si", 0.2722, 0.8884, 0.5589], ["O", 0.1183, 0.0678, 0.9092], ["Si", 0.2457, 0.4483, 0.6562], ["Si", 0.2903, 0.7208, 0.3819], ["Si", 0.76, 0.8802, 0.6016], ["N", 0.1716, 0.6914, 0.3309], ["Si", 0.2591, 0.8707, 0.3271], ["O", 0.9154, 0.9463, 0.3007], ["O", 0.222, 0.405, 0.4012], ["O", 0.5886, 0.2383, 0.8019], ["O", 0.6624, 0.9573, 0.2822], ["N", 0.641, 0.4102, 0.2388], ["Si", 0.1083, 0.4542, 0.4147], ["N", 0.1242, 0.1762, 0.34], ["N", 0.4089, 0.6727, 0.3761], ["O", 0.7998, 0.1578, 0.6683], ["O", 0.6849, 0.5219, 0.3244], ["O", 0.804, 0.8959, 0.656], ["Si", 0.9129, 0.3201, 0.6519], ["O", 0.6886, 0.4921, 0.6238], ["O", 0.5381, 0.9344, 0.6564], ["O", 0.8387, 0.4089, 0.6734], ["O", 0.5846, 0.7173, 0.4976], ["N", 0.0156, 0.4131, 0.3612], ["O", 0.3238, 0.0591, 0.7886], ["O", 0.4731, 0.5126, 0.4336], ["N", 0.6503, 0.5126, 0.4938], ["O", 0.2149, 0.4041, 0.5157], ["O", 0.1617, 0.9125, 0.5923], ["Si", 0.614, 0.108, 0.7857], ["N", 0.376, 0.2352, 0.8594], ["O", 0.2207, 0.7782, 0.7974], ["O", 0.3889, 0.9199, 0.2872], ["O", 0.8446, 0.0385, 0.5802], ["O", 0.4574, 0.1405, 0.2216], ["N", 0.4159, 0.4056, 0.3489], ["N", 0.7493, 0.7196, 0.4228], ["O", 0.8969, 0.9724, 0.823], ["Si", 0.1043, 0.666, 0.4785], ["O", 0.833, 0.7716, 0.7285], ["N", 0.6838, 0.1035, 0.5218], ["Si", 0.4881, 0.2662, 0.2578], ["O", 0.9262, 0.0445, 0.7338], ["O", 0.186, 0.3848, 0.2948], ["Si", 0.6777, 0.376, 0.6614], ["Si", 0.8113, 0.629, 0.5953], ["Si", 0.9701, 0.4858, 0.5664], ["N", 0.562, 0.7801, 0.1929], ["Si", 0.6139, 0.6208, 0.4601], ["Si", 0.4537, 0.7935, 0.6235], ["O", 0.7367, 0.696, 0.8147], ["Si", 0.0469, 0.6969, 0.7894], ["N", 0.4759, 0.8334, 0.2073], ["O", 0.7352, 0.1737, 0.4252], ["Si", 0.8227, 0.0093, 0.78], ["O", 0.3395, 0.4093, 0.6917], ["Si", 0.0023, 0.5588, 0.3381], ["O", 0.3384, 0.8923, 0.3785], ["Si", 0.4188, 0.6543, 0.2237], ["O", 0.5825, 0.3906, 0.7024], ["O", 0.3408, 0.2735, 0.264], ["N", 0.3197, 0.7953, 0.5941], ["Si", 0.5588, 0.3804, 0.3483], ["Si", 0.6671, 0.2749, 0.4361], ["Si", 0.8172, 0.5377, 0.4947], ["Si", 0.9104, 0.9198, 0.6988], ["O", 0.4114, 0.3315, 0.7708], ["Si", 0.4968, 0.8677, 0.2702], ["Si", 0.4708, 0.431, 0.7243], ["Si", 0.7694, 0.5334, 0.2758], ["Si", 0.5273, 0.3925, 0.5338], ["O", 0.168, 0.7802, 0.6708], ["Si", 0.8403, 0.1695, 0.5544], ["O", 0.4408, 0.6977, 0.2792], ["O", 0.0627, 0.9541, 0.6776], ["Si", 0.3872, 0.5157, 0.3873], ["O", 0.795, 0.3956, 0.4677], ["O", 0.5292, 0.1795, 0.4685], ["N", 0.0566, 0.518, 0.5145], ["O", 0.3551, 0.277, 0.5315], ["H", 0.6585, 0.4233, 0.2035], ["H", 0.2351, 0.4503, 0.2372], ["H", 0.8619, 0.77, 0.2676], ["H", 0.3797, 0.0483, 0.2282], ["H", 0.8308, 0.1899, 0.8249], ["H", 0.2405, 0.8719, 0.8967], ["H", 0.3726, 0.3236, 0.8669], ["H", 0.9561, 0.8972, 0.9091]]}, "structure_after_r2scan": {"lattice_angstrom": [[10.97, 0.0, 0.0], [-5.485, 9.5, 0.0], [0.0, 0.0, 28.32]], "sites_fractional": [["W", 0.1534, 0.6824, 0.0643], ["S", 0.8209, 0.3496, 0.0088], ["S", 0.8197, 0.3487, 0.1197], ["W", 0.3197, 0.016, 0.0645], ["S", 0.9869, 0.6834, 0.0091], ["S", 0.987, 0.6816, 0.1202], ["W", 0.1536, 0.182, 0.065], ["S", 0.8209, 0.8495, 0.0096], ["S", 0.8227, 0.851, 0.1211], ["W", 0.318, 0.514, 0.0657], ["S", 0.9871, 0.1816, 0.0092], ["S", 0.9867, 0.1827, 0.1203], ["W", 0.4872, 0.8517, 0.0652], ["S", 0.1545, 0.5155, 0.0092], ["S", 0.1503, 0.5154, 0.1199], ["W", 0.4869, 0.3499, 0.0641], ["S", 0.1528, 0.0152, 0.0101], ["S", 0.1543, 0.016, 0.1208], ["W", 0.657, 0.6843, 0.0656], ["S", 0.319, 0.3493, 0.0092], ["S", 0.3208, 0.3472, 0.1204], ["W", 0.8202, 0.0155, 0.065], ["S", 0.4872, 0.6821, 0.0106], ["S", 0.4913, 0.6885, 0.1196], ["W", 0.6539, 0.1829, 0.0639], ["S", 0.3207, 0.8496, 0.009], ["S", 0.3173, 0.8498, 0.1199], ["W", 0.8204, 0.5157, 0.0643], ["S", 0.4863, 0.1827, 0.0086], ["S", 0.4878, 0.1839, 0.119], ["W", 0.9873, 0.8496, 0.0652], ["S", 0.6544, 0.5176, 0.0091], ["S", 0.6541, 0.5146, 0.12], ["W", 0.9865, 0.3488, 0.0644], ["S", 0.6536, 0.0149, 0.0091], ["S", 0.6547, 0.0189, 0.1203], ["O", 0.2365, 0.3622, 0.6046], ["Si", 0.5947, 0.677, 0.5507], ["Si", 0.8838, 0.8215, 0.8375], ["Si", 0.0744, 0.374, 0.4891], ["Si", 0.3126, 0.3811, 0.5537], ["O", 0.1754, 0.944, 0.316], ["Si", 0.0569, 0.9857, 0.3359], ["O", 0.7578, 0.9368, 0.3609], ["O", 0.5966, 0.2039, 0.6453], ["O", 0.8262, 0.6706, 0.2463], ["N", 0.9017, 0.3105, 0.5875], ["Si", 0.255, 0.08, 0.8826], ["O", 0.5605, 0.5933, 0.7391], ["O", 0.6256, 0.3404, 0.3938], ["N", 0.9386, 0.2103, 0.5004], ["O", 0.0624, 0.5612, 0.611], ["O", 0.9016, 0.4994, 0.2887], ["O", 0.493, 0.9644, 0.8087], ["O", 0.0138, 0.805, 0.8165], ["O", 0.0769, 0.3721, 0.6691], ["Si", 0.6301, 0.0908, 0.672], ["Si", 0.2789, 0.2959, 0.3109], ["Si", 0.0878, 0.8446, 0.6407], ["Si", 0.3316, 0.9307, 0.8126], ["O", 0.6001, 0.2917, 0.5479], ["Si", 0.4356, 0.2215, 0.8004], ["Si", 0.7867, 0.1075, 0.4678], ["O", 0.8037, 0.9767, 0.4486], ["N", 0.5826, 0.7924, 0.5886], ["O", 0.2049, 0.8016, 0.507], ["Si", 0.8181, 0.8871, 0.4051], ["O", 0.5887, 0.0863, 0.7266], ["Si", 0.5565, 0.1421, 0.5208], ["Si", 0.0472, 0.2795, 0.3278], ["N", 0.767, 0.7386, 0.5703], ["N", 0.9769, 0.8936, 0.3872], ["O", 0.4108, 0.029, 0.544], ["N", 0.8688, 0.5508, 0.5514], ["O", 0.9299, 0.6171, 0.3704], ["N", 0.2872, 0.9485, 0.8701], ["N", 0.4877, 0.5035, 0.5607], ["Si", 0.2068, 0.6797, 0.6334], ["N", 0.3228, 0.6267, 0.6513], ["O", 0.8961, 0.166, 0.3046], ["Si", 0.8101, 0.9943, 0.3081], ["O", 0.2753, 0.4857, 0.2116], ["O", 0.6826, 0.864, 0.7636], ["N", 0.7804, 0.1299, 0.7936], ["N", 0.175, 0.6254, 0.4264], ["N", 0.9548, 0.6701, 0.462], ["Si", 0.699, 0.7239, 0.7604], ["Si", 0.9125, 0.7184, 0.4086], ["O", 0.9315, 0.7147, 0.6325], ["O", 0.5205, 0.2377, 0.3128], ["O", 0.8818, 0.8128, 0.8943], ["Si", 0.2739, 0.8833, 0.5563], ["O", 0.1303, 0.062, 0.9124], ["Si", 0.2476, 0.4438, 0.6544], ["Si", 0.2916, 0.7116, 0.3797], ["Si", 0.7617, 0.8754, 0.5999], ["N", 0.1728, 0.6805, 0.3285], ["Si", 0.2634, 0.8594, 0.3236], ["O", 0.9223, 0.9379, 0.2963], ["O", 0.2225, 0.3964, 0.3994], ["O", 0.5922, 0.2363, 0.7997], ["O", 0.6709, 0.9466, 0.2752], ["N", 0.6406, 0.3951, 0.2378], ["Si", 0.1087, 0.4457, 0.4128], ["N", 0.1258, 0.1663, 0.3378], ["N", 0.4098, 0.6638, 0.3731], ["O", 0.8002, 0.1531, 0.6661], ["O", 0.6857, 0.5134, 0.3224], ["O", 0.8043, 0.8907, 0.6547], ["Si", 0.9146, 0.3151, 0.6496], ["O", 0.6909, 0.4883, 0.6214], ["O", 0.5371, 0.9315, 0.6534], ["O", 0.8404, 0.404, 0.6713], ["O", 0.5886, 0.7142, 0.4952], ["N", 0.0154, 0.4028, 0.3593], ["O", 0.3272, 0.059, 0.7844], ["O", 0.4744, 0.5064, 0.4322], ["N", 0.6529, 0.5074, 0.4917], ["O", 0.2194, 0.3983, 0.5137], ["O", 0.1633, 0.9073, 0.5898], ["Si", 0.6166, 0.1061, 0.7825], ["N", 0.3774, 0.2297, 0.8567], ["O", 0.2203, 0.7773, 0.7921], ["O", 0.3933, 0.8995, 0.2841], ["O", 0.8468, 0.0339, 0.5786], ["O", 0.4524, 0.1233, 0.2229], ["N", 0.4172, 0.3971, 0.3476], ["N", 0.7518, 0.7133, 0.4203], ["O", 0.9038, 0.973, 0.8205], ["Si", 0.1062, 0.66, 0.4763], ["O", 0.8394, 0.772, 0.7277], ["N", 0.6861, 0.0972, 0.5193], ["Si", 0.4876, 0.2537, 0.2577], ["O", 0.9318, 0.0442, 0.7314], ["O", 0.1888, 0.3769, 0.2937], ["Si", 0.68, 0.3725, 0.659], ["Si", 0.8148, 0.6254, 0.5932], ["Si", 0.9723, 0.4808, 0.5643], ["N", 0.5365, 0.7399, 0.1817], ["Si", 0.6164, 0.6156, 0.458], ["Si", 0.4548, 0.7891, 0.621], ["O", 0.7383, 0.6963, 0.8136], ["Si", 0.0455, 0.6926, 0.7875], ["N", 0.4544, 0.8087, 0.2041], ["O", 0.7381, 0.1679, 0.423], ["Si", 0.8284, 0.0099, 0.7774], ["O", 0.3429, 0.4066, 0.6901], ["Si", 0.003, 0.5488, 0.3359], ["O", 0.3415, 0.8832, 0.3752], ["Si", 0.4024, 0.6375, 0.2226], ["O", 0.5864, 0.388, 0.7006], ["O", 0.341, 0.2626, 0.2629], ["N", 0.3199, 0.7879, 0.591], ["Si", 0.5606, 0.3731, 0.3474], ["Si", 0.6703, 0.2689, 0.4346], ["Si", 0.8196, 0.5322, 0.4927], ["Si", 0.9143, 0.918, 0.6966], ["O", 0.4177, 0.3337, 0.7694], ["Si", 0.504, 0.8521, 0.2656], ["Si", 0.4758, 0.4303, 0.7221], ["Si", 0.7686, 0.5222, 0.2739], ["Si", 0.5303, 0.3871, 0.5318], ["O", 0.1711, 0.7768, 0.6684], ["Si", 0.8423, 0.1635, 0.5522], ["O", 0.4611, 0.6836, 0.2757], ["O", 0.0659, 0.9513, 0.6751], ["Si", 0.3881, 0.5076, 0.3858], ["O", 0.7971, 0.3884, 0.4667], ["O", 0.5309, 0.173, 0.4662], ["N", 0.0602, 0.5129, 0.5125], ["O", 0.3583, 0.27, 0.5311], ["H", 0.6544, 0.4101, 0.2025], ["H", 0.2257, 0.4338, 0.2412], ["H", 0.864, 0.7585, 0.2635], ["H", 0.3656, 0.0371, 0.2282], ["H", 0.8485, 0.2138, 0.813], ["H", 0.2242, 0.8584, 0.8879], ["H", 0.3778, 0.3192, 0.8653], ["H", 0.9625, 0.8986, 0.9073]]}, "definitions": "The barrier for holes is the channel's valence edge less the insulator's, and that for electrons is the insulator's conduction edge less the channel's. By our own rule, the glass's valence edge passes over one filled level for every 20 anions, which in oxides usually puts it 0.2 to 0.7 eV under the highest, and with nitrogen can put it further. Its conduction edge passes over up to as many empty levels that are spread over fewer than ten atoms.", "run_times": ["r²SCAN and HSE06 on the channel in our DFT code, 2 runs (3 to 12 atoms): 22 to 28 s each on 16 vCPUs (AMD EPYC, Intel Xeon).", "melt, quench and vibrations of the glass with PET-MAD, 6 runs (118 atoms): 2,823 to 2,901 s each on 4 vCPUs (AMD EPYC).", "r²SCAN relaxation of the glass in our DFT code, 6 runs (118 atoms): 81 to 374 s each on 16 vCPUs (AMD EPYC, Intel Xeon).", "levels of the glass in our DFT code, once with HSE06 and twice with dielectric-dependent PBE0, 6 runs (118 atoms): 159 to 203 s each on 16 vCPUs (AMD EPYC).", "melt and quench of the film with PET-MAD, 16 runs (143 atoms): 2,606 to 3,207 s each on 4 vCPUs (AMD EPYC).", "relaxation of the sheet on the film with PET-MAD and D3, 16 runs (179 atoms): 209 to 434 s each on 4 vCPUs (Intel Xeon).", "r²SCAN+rVV10 relaxation of the stack in our DFT code, 16 runs (179 atoms): 82 to 171 s each on 16 vCPUs (AMD EPYC)."]}